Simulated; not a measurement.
{"formula": "CaZnSi2O6", "space_group": "C2/c", "property": "pair of antisites", "of": {"defect": "Ca and Zn on each other's sites", "charge": 0}, "method": {"name": "r²SCAN supercell, relaxed in a fixed cell", "program": "dft", "known_error": "It wasn't checked against measurement; in our tests larger cells changed it by up to 0.52 eV, and may change it by more where the two atoms aren't neighbours or leave their sites."}, "notes": ["Two nearby atoms of unlike elements, from among Ca, Si and Zn, were exchanged in a supercell of 120 atoms that repeats every 10.4 Å, and all atoms were relaxed in the fixed cell.", "Only the neutral defect was calculated, though in a crystal with a gap a charged one may cost less.", "The remaining notes are on the crystal's structure and ground state.", "The gap in r²SCAN is typically 20 to 30% too narrow, by our tests."], "values": {"energy_to_exchange_two_nearby_atoms_eV": 1.0}, "structure": {"cell": {"a": 9.815, "b": 8.95, "c": 5.256, "beta": 105.93}, "sites": [["Ca", "4e", 0, 0.2009, 0.25], ["Zn", "4e", 0, 0.5943, 0.25], ["Si", "8f", 0.2136, 0.0927, 0.7699], ["O", "8f", 0.1164, 0.4111, 0.1439], ["O", "8f", 0.1396, 0.2492, 0.6775], ["O", "8f", 0.1499, 0.0186, 0.005]], "relaxed_in": "r²SCAN", "starting_structure": "a measured one from the Crystallography Open Database"}, "ground_state": {"method": "r²SCAN", "program": "dft", "energy_above_hull_meV_per_atom": 10, "magnetic_order": "none"}, "notes_on_the_results": {"notes": ["The cheapest pair is Ca–Zn (3.20 Å), whose exchange takes 1.00 eV.", "The mean distance to the atoms that were nearest to each site goes from 2.42 to 2.38 Å with Zn on Ca's site (6 O, which end at 1.96 to 3.23 Å) and from 2.10 to 2.25 Å with Ca on Zn's site (6 O). Those atoms are each site's nearest before the swap, and needn't be so afterwards.", "The crystal's gap in r²SCAN is 4.98 eV, and the swap leaves no level deep in it, and no free electrons or holes.", "A learned potential (PET-OMat) gave DFT its first guesses, and found no other low minimum by pushing the atoms around this pair, leaving aside any in which it goes back. Also relaxed: Ca–Zn (3.52 Å), 0.13 eV higher. Further pairs were relaxed only with that potential, which puts Si–Zn (3.48 Å), Si–Zn (3.22 Å), Si–Zn (3.30 Å) and 3 more higher, though it can misrank them."]}, "run_times": {"this_property": ["The learned potential PET-OMat, relaxations of a supercell with an antisite pair (120 atoms, 8 defect positions): 3.3 min on 16 vCPUs (AMD EPYC).", "r²SCAN relaxation in a fixed cell, 3 runs (120 atoms, 4 k-points, 5 steps): 20 to 34 s each on 16 vCPUs (AMD EPYC), summing to 84 s.", "r²SCAN single point, 6 runs (120 atoms): from 32 s (4 k-points, spin-polarised) to 48 s (12 k-points) on 16 vCPUs (AMD EPYC), summing to 3.8 min.", "r²SCAN single point, 2 runs (20 atoms): 9 s (24 k-points) and 24 s (72 k-points) on 4 vCPUs (AMD EPYC).", "Together these used 2.3 vCPU-hours.", "Its runs, timed or not, include those on the perfect crystal."]}}